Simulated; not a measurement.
{"formula": "Mg2Ni3O8", "space_group": "P6_3mc", "property": "effective masses", "method": {"name": "r²SCAN+U without spin–orbit coupling or phonons, as the bare bands' conductivity masses, averaged over each edge's carriers at 300 K", "program": "The DFT code and BoltzTraP2 26.3.1"}, "notes": ["A carrier's mass is the harmonic mean over directions.", "The distance to the next band is the least at one k-point, among the states within 0.1 eV of the edge.", "The remaining notes are on the crystal's structure and ground state.", "In a compound of low-spin Fe, Co or Ni without moments, the gap in r²SCAN+U can be too wide as well as too narrow."], "caution": "Some of these results are doubtful; see the notes after them.", "structure": {"cell": {"a": 5.655, "c": 9.126}, "sites": [["Mg", "2b", "1/3", "2/3", 0], ["Mg", "2b", "1/3", "2/3", 0.3952], ["Ni", "6c", 0.1648, 0.8352, 0.6749], ["O", "2a", 0, 0, 0.0726], ["O", "2b", "1/3", "2/3", 0.78], ["O", "6c", 0.156, 0.844, 0.2798], ["O", "6c", 0.4814, 0.5186, 0.5591]], "relaxed_in": "r²SCAN+U (U = 2.4 eV on Ni)", "starting_structure": "a calculated one from the Alexandria database"}, "values": {"electron_mass_mₑ": 1.8, "electron_masses_by_direction_mₑ": {"in the ab plane": 1.6, "along c": 2.2}, "electron_density_of_states_mass_mₑ": 3.4, "effective_density_of_conduction_states_at_300_K_per_cm3": 1.6e+20, "conduction_bottom_at": "M", "distance_to_the_next_conduction_band_eV": 0.02, "hole_mass_mₑ": 3.7, "hole_masses_by_direction_mₑ": {"in the ab plane": 3.2, "along c": 5.6}, "hole_density_of_states_mass_mₑ": 5.6, "effective_density_of_valence_states_at_300_K_per_cm3": 3.3e+20, "valence_top_at": "Γ", "distance_to_the_next_valence_band_eV": 0.0}, "ground_state": {"method": "r²SCAN+U", "program": "dft", "energy_above_hull_meV_per_atom": 115, "magnetic_order": "none"}, "notes_on_the_results": {"notes": ["Two bands meet at the valence top, to within 5 meV.", "The gap of these bands, 0.75 eV, is well under HSE06's with spin–orbit coupling, 2.06, but HSE06 can overstate the gaps of such compounds, so either may be the nearer.", "The remaining notes are on the crystal's structure and ground state.", "Another structure of this formula, one from the Materials Project in space group C2/m, lies 41 meV per atom below the crystal."], "on_the_method": {"known_error": "We have no test on bands as narrow as its holes', whose masses depend strongly on the functional and the U, and whose real carriers often hop as small polarons."}}, "run_times": {"this_property": ["r²SCAN+U single point with band energies, 5 runs (26 atoms, 196 k-points): from 9 s (bands at 30 k-points) to 2.0 min (bands at 320 k-points) on 16 vCPUs, summing to 3.9 min.", "BoltzTraP2, band interpolation and Boltzmann transport (26 atoms, 8 bands, 158 irreducible k-points): 7 s on 4 vCPUs (AMD EPYC).", "Together these used 63 vCPU-minutes."]}}